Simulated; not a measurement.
{"formula": "LiBr", "space_group": "Fm-3m", "property": "the electronic and static permittivities, Born charges and optical vibrations at Γ", "method": {"name": "the dielectric response, starting from the crystal as relaxed in B3LYP", "program": "our DFT code", "run_in": "B3LYP", "as_run": ["Our DFT code calculated the response to a field and the vibrations at Γ by perturbation theory in B3LYP, for the relaxed crystal."], "by_quantity": ["birefringence: B3LYP, of the electrons alone, at long wavelengths; in size", "refractive index: B3LYP, of the electrons alone, at long wavelengths"], "in_general": "Perturbation theory gives the electronic permittivity and, except in most magnets, the Born charges. Where it can't take the ground state's functional, another stands in. Harmonic vibrations give the ions' part. Against measurements, r²SCAN's electronic permittivity was typically 5% off (HSE06's 2%), at worst 31% high or 66% low, and the top frequency 3%. Across 120 crystals, r²SCAN's static permittivity was typically 4% off below 20, and 21% above. Our DFT code gives the electrons' response and force constants. A repeat uses VASP. Our own scripts take slopes where runs give only forces or Berry phases, impose symmetry and sum rules, find the modes, and apply Gonze and Lee's formulas."}, "notes": ["Our DFT code calculated the response to a field and the vibrations at Γ by perturbation theory in B3LYP, for the relaxed crystal."], "caution": "Some of these results are doubtful; see the notes after them.", "structure": {"cell": {"a": 5.57}, "sites": [["Li", "4a", 0, 0, 0], ["Br", "4b", 0.5, 0.5, 0.5]], "relaxed_in": "B3LYP", "starting_structure": "a measured one from the Crystallography Open Database"}, "values": {"electronic_permittivity": 3.12, "static_permittivity": null, "refractive_index": 1.766, "birefringence": 0, "lowest_optical_vibration_at_Γ_in_cm⁻¹": 92, "highest_vibration_at_Γ_without_the_longitudinal_shift_in_cm⁻¹": 92, "highest_vibration_at_Γ_with_the_longitudinal_shift_in_cm⁻¹": 313}, "notes_on_the_results": {"notes": ["Electronic permittivity ε∞, with the ions held: 3.12. Well below the gap and above the vibrations, the mean gives a refractive index of 1.766.", "Born charges in e, as means over directions: Li +1.25, Br −1.25.", "The static permittivity is too unsure to count as a result. It rests on a polar vibration so soft, at 92 cm⁻¹, that a small error in the forces would change it by more than a fifth. As calculated, the static permittivity would be 36.5.", "Optical vibrations at Γ, without the longitudinal shift, in cm⁻¹: 92* (×3). Those marked * are infrared-active. With the field that a long polar wave brings, the highest frequency in any direction is 313 cm⁻¹."], "on_the_method": {"caveats": ["The static permittivity is too unsure to count as a result. It rests on a polar vibration so soft, at 92 cm⁻¹, that a small error in the forces would change it by more than a fifth."]}}, "run_times": {"this_calculation": ["Our DFT code, B3LYP DFPT Γ-point phonons with their ground state (2 atoms, 6×6×6 k-mesh): 13 s on 16 vCPUs (Intel Xeon).", "Our DFT code, B3LYP single point (2 atoms, 4×4×4 k-mesh): 3 s on 16 vCPUs (Intel Xeon).", "Our DFT code, B3LYP DFPT permittivity and Born charges with their ground state, 2 runs (2 atoms): 3 s (4×4×4 k-mesh) and 32 s (6×6×6 k-mesh) on 16 vCPUs (Intel Xeon).", "Together these used 14 vCPU-minutes."]}}